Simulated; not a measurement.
{"formula": "TaCrGe", "space_group": "Pnma", "property": "relaxed structure and formation energy", "method": {"name": "r²SCAN", "program": "dft", "known_error": "On magnetic metals in our tests, it missed measured formation enthalpies by 0.08 eV per atom and volumes by 2% on average. Its competing phases and elements may have used any of our builds. Put on one zero, their energies agreed within 0.13 meV per atom in nine of ten, but about one magnetic run in fifty ended in another state."}, "notes": ["The values with spin–orbit coupling rest on a further run, with no atom moved and the spins started along c. All the others leave it out.", "The hull is built from a list of measured and predicted phases of these elements, in the same method. Most of those were relaxed by a learned potential and then loosely by DFT, which in a few left the potential's cell as it was.", "In our tests the cohesive energies of 22 transition metals missed by 0.4 eV per atom on average, and a compound carries its elements' errors in proportion.", "The states at the Fermi level are averaged over about 0.1 eV.", "The formation energy is relative to bcc Ta, antiferromagnetic bcc Cr and diamond Ge.", "r²SCAN puts the magnetic metals Cr, Fe and Co too low in energy beside many of their compounds, so one that has been made can seem unstable, most of all where that element is among its competing phases. In our tests, the formation energies of CoSb, Co₂P, Zr₂Co, HfCo₂, FeGe, FeSi and Cr₃Si lay about 0.1 to 0.2 eV per atom above measured ones, but those of Pt's alloys with Cr or Fe (CrPt₃, FePt, FePt₃ and Fe₃Pt) lay about as far below.", "r²SCAN can give a metal moments that are too large, or that the real one lacks, and can choose the wrong order.", "r²SCAN's large moments on Cr made several metals' volumes over 5% too large in our tests."], "structure": {"cell": {"a": 6.344, "b": 3.753, "c": 7.67}, "sites": [["Ta", "4c", 0.0353, 0.25, 0.1735], ["Cr", "4c", 0.1382, 0.25, 0.5553], ["Ge", "4c", 0.2568, 0.25, 0.864]], "relaxed_in": "r²SCAN", "before_relaxation": {"source": "a calculated one from the Alexandria database", "space_group": "Pnma", "cell": {"a": 6.384, "b": 3.669, "c": 7.63}, "sites": [["Ta", "4c", 0.0437, 0.25, 0.1709], ["Cr", "4c", 0.123, 0.25, 0.5474], ["Ge", "4c", 0.2509, 0.25, 0.8576]]}}, "values": {"formation_energy_eV_per_atom": -0.245, "energy_above_hull_meV_per_atom": 0, "cohesive_energy_eV_per_atom": 5.35, "band_gap_eV": 0.0, "states_at_fermi_level_per_eV_per_atom": 0.2, "unenhanced_sommerfeld_coefficient_mJ_per_K2_per_mol_of_atoms": 0.47, "density_g_per_cm3": 11.12, "volume_Å3_per_atom": 15.22, "magnetic_order": "antiferromagnetic", "kind_of_order_is_decided_in_this_method": true, "net_moment_μB_per_formula_unit": 0.0, "formation_energy_with_spin_orbit_eV_per_atom": -0.246, "band_gap_with_spin_orbit_eV": 0.0, "states_at_fermi_level_with_spin_orbit_per_eV_per_atom": 0.2, "dimensions_of_bonding": 3, "is_polar": false, "nearest_neighbours_Å": {"Cr–Ge": 2.47, "Ta–Ge": 2.65}, "neighbours": {"Ta": "5 Ge (2 at 2.65, 2 at 2.72 and 1 at 2.76 Å), 6 Cr at 2.94 to 3.07 Å and 4 Ta (2 at 3.29 and 2 at 3.38 Å)", "Cr": "4 Ge (2 at 2.47, 1 at 2.48 and 1 at 2.50 Å), 2 Cr at 2.70 Å and 6 Ta at 2.94 to 3.07 Å [distorted cuboctahedron]", "Ge": "4 Cr (2 at 2.47, 1 at 2.48 and 1 at 2.50 Å) and 5 Ta (2 at 2.65, 2 at 2.72 and 1 at 2.76 Å)"}, "shortest_distances_of_other_pairs_Å": {"Ge–Ge": 3.62}, "lowest_mixture_of_other_formulas": [{"formula": "Ta5Ge3", "space_group": "I4/mcm", "share_of_atoms": 0.533, "formation_energy_eV_per_atom": -0.418, "structure_is_from": "our own calculations"}, {"formula": "Cr5Ge3", "space_group": "I4/mcm", "share_of_atoms": 0.356, "formation_energy_eV_per_atom": -0.012, "structure_is_from": "the Materials Project"}, {"formula": "Cr", "share_of_atoms": 0.111}], "energy_above_that_mixture_meV_per_atom": -18}, "notes_on_the_results": {"notes": ["DFT reaches this structure both by itself and after a learned potential has taken the relaxation's first steps. No distortion of lower symmetry was looked for, except any that an order of spins or orbitals brings, so the crystal may be unstable against one.", "Another structure of this formula, one built by analogy with a form of TaMnGe, in space group P-62m, lies 30 meV per atom above the crystal.", "It has no gap, as the valence and conduction bands overlap, by at least 0.45 eV.", "With spin–orbit coupling it has no gap, as the valence and conduction bands overlap by at least 0.41 eV. Without it there is none, as they overlap by at least 0.45 eV. The two overlaps come from different k-points, so a change in them needn't all be the coupling's."]}, "run_times": {"relaxation_and_ground_state": ["The learned potential PET-OMat, first guess at the structure, which DFT may not use (12 atoms): 7 s on 4 vCPUs (AMD EPYC).", "r²SCAN single point, 34 runs (12 atoms): from 19 s (168 k-points, light settings) to 63 s (168 k-points, spin-polarised, light settings) on 4 vCPUs (Intel Xeon), summing to 25 min.", "r²SCAN single point, 38 runs (spin-polarised): from 6 s (12 atoms, 168 k-points, light settings) to 73 s (24 atoms, 120 k-points, light settings) on 16 vCPUs, summing to 20 min.", "r²SCAN relaxation, 18 runs (spin-polarised): from 21 s (12 atoms, 90 k-points, 7 steps) to 2.5 min (12 atoms, 216 k-points, 12 steps) on 16 vCPUs (Intel Xeon), summing to 15 min.", "r²SCAN single point with band energies, 4 runs (12 atoms, 480 k-points, spin-polarised): from 18 s (bands at 18 k-points) to 2.4 min (bands at 696 k-points) on 16 vCPUs, summing to 5.9 min.", "r²SCAN single point with density of states (12 atoms, 108 k-points, 864-point k-mesh for the density of states, spin-polarised): 35 s on 16 vCPUs (Intel Xeon).", "r²SCAN+SOC single point with density of states (12 atoms, 108 k-points, 864-point k-mesh for the density of states): 2.4 min on 16 vCPUs (Intel Xeon).", "r²SCAN+SOC single point with band energies (12 atoms, 108 k-points, bands at 16 k-points): 69 s on 16 vCPUs (Intel Xeon).", "Together these used 14 vCPU-hours."]}}